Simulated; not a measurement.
{"series": "Ions by the loss of H from SiH2(NMe2)ₙ, in the gas", "what_changes": "the number of NMe2 ligands, n", "about": "These values are gathered from the members' own records, and the series may have further members that aren't given here. A pair of members is compared in the methods that have both. The methods disagree on it if two put it in opposite orders, each by more than any stated margin, and it's otherwise too close to tell if one is within that margin. Signs are counted likewise. A percentage is null where the mean size is within the margin. Agreement between methods doesn't show that they're right.", "quantities": [{"quantity": "the threshold at 0 K of dissociative attachment, with the electron on what is lost, in eV", "methods_and_checks": ["A threshold is the least energy that an electron has to bring for the parts at rest, with no barrier or resonance calculated, and a negative one means that the step gives out energy. Single points in PySCF, in a triple-zeta basis with diffuse functions (quadruple zeta for CCSD(T)), on ωB97X-D3(BJ) structures, with a shared spin–orbit shift and, unless the value is vertical, zero-point energy. A member may never have been made. Each ion has the lowest form that any start reached. Other isomers weren't searched for, and may lie lower. Thresholds of attachment aren't checked against measurements."], "members": [{"member": "e⁻ + SiH2 → SiH + H⁻", "ωB97M-V": 2.52, "PBE0-D3(BJ)": 2.5, "r²SCAN-D4": 2.43, "B2GP-PLYP-D3(BJ)": 2.63, "CCSD(T)": 2.52}, {"member": "e⁻ + SiH2(NMe2) → SiH(NMe2) + H⁻", "ωB97M-V": 1.27, "PBE0-D3(BJ)": 1.64, "r²SCAN-D4": 1.67, "B2GP-PLYP-D3(BJ)": 1.62, "CCSD(T)": 1.38}, {"member": "e⁻ + SiH2(NMe2)2 → SiH(NMe2)2 + H⁻", "ωB97M-V": 3.19, "PBE0-D3(BJ)": 3.12, "r²SCAN-D4": 3.01, "B2GP-PLYP-D3(BJ)": 3.33, "CCSD(T)": 3.2}], "agreement": {"margin": 0.05, "all methods": {"on_each_member's_sign": {"agree": 3, "disagree": 0}, "on_each_pair's_order": {"agree": 3, "disagree": 0}}, "PBE0-D3(BJ) against ωB97M-V": {"on_each_member's_sign": {"agree": 3, "disagree": 0}, "on_each_pair's_order": {"agree": 3, "disagree": 0}, "mean_difference": 0.0933, "mean_absolute_difference_as_percent_of_the_mean_size": 6.6, "mean_absolute_difference_in_changes_between_members_as_percent_of_their_mean_size": 22.9}, "r²SCAN-D4 against ωB97M-V": {"on_each_member's_sign": {"agree": 3, "disagree": 0}, "on_each_pair's_order": {"agree": 3, "disagree": 0}, "mean_difference": 0.0433, "mean_absolute_difference_as_percent_of_the_mean_size": 9.6, "mean_absolute_difference_in_changes_between_members_as_percent_of_their_mean_size": 30.2}, "B2GP-PLYP-D3(BJ) against ωB97M-V": {"on_each_member's_sign": {"agree": 3, "disagree": 0}, "on_each_pair's_order": {"agree": 3, "disagree": 0}, "mean_difference": 0.2, "mean_absolute_difference_as_percent_of_the_mean_size": 8.6, "mean_absolute_difference_in_changes_between_members_as_percent_of_their_mean_size": 12.5}, "CCSD(T) against ωB97M-V": {"on_each_member's_sign": {"agree": 3, "disagree": 0}, "on_each_pair's_order": {"agree": 3, "disagree": 0}, "mean_difference": 0.04, "mean_absolute_difference_as_percent_of_the_mean_size": 1.7, "mean_absolute_difference_in_changes_between_members_as_percent_of_their_mean_size": 5.7}}}, {"quantity": "the threshold at 0 K of dissociative ionisation, in eV", "methods_and_checks": ["A threshold is the least energy that an electron has to bring for the parts at rest, with no barrier or resonance calculated, and a negative one means that the step gives out energy. Single points in PySCF, in a triple-zeta basis with diffuse functions (quadruple zeta for CCSD(T)), on ωB97X-D3(BJ) structures, with a shared spin–orbit shift and, unless the value is vertical, zero-point energy. A member may never have been made. Each ion has the lowest form that any start reached. Other isomers weren't searched for, and may lie lower. The check that follows covers only the members that are marked as within it. On 16 measured thresholds of dissociative ionisation (of halomethanes, three hydrides and three carbonyls), ωB97M-V is off by a mean of 0.25 eV (2.1%), which passes the limit of 3% that was set beforehand, as do its trends."], "members": [{"member": "e⁻ + SiH2 → SiH⁺ + H + 2 e⁻", "ωB97M-V": 11.01, "PBE0-D3(BJ)": 11.16, "r²SCAN-D4": 11.31, "B2GP-PLYP-D3(BJ)": 11.01, "CCSD(T)": 11.16}, {"member": "e⁻ + SiH2(NMe2) → SiH(NMe2)⁺ + H + 2 e⁻", "ωB97M-V": 10.14, "PBE0-D3(BJ)": 10.14, "r²SCAN-D4": 10.16, "B2GP-PLYP-D3(BJ)": 10.06, "CCSD(T)": 10.18}, {"member": "e⁻ + SiH2(NMe2)2 → SiH(NMe2)2⁺ + H + 2 e⁻", "ωB97M-V": 9.28, "PBE0-D3(BJ)": 9.22, "r²SCAN-D4": 9.23, "B2GP-PLYP-D3(BJ)": 9.17, "CCSD(T)": 9.3}], "agreement": {"margin": 0.05, "all methods": {"on_each_member's_sign": {"agree": 3, "disagree": 0}, "on_each_pair's_order": {"agree": 3, "disagree": 0}}, "PBE0-D3(BJ) against ωB97M-V": {"on_each_member's_sign": {"agree": 3, "disagree": 0}, "on_each_pair's_order": {"agree": 3, "disagree": 0}, "mean_difference": 0.03, "mean_absolute_difference_as_percent_of_the_mean_size": 0.7, "mean_absolute_difference_in_changes_between_members_as_percent_of_their_mean_size": 12.1}, "r²SCAN-D4 against ωB97M-V": {"on_each_member's_sign": {"agree": 3, "disagree": 0}, "on_each_pair's_order": {"agree": 3, "disagree": 0}, "mean_difference": 0.09, "mean_absolute_difference_as_percent_of_the_mean_size": 1.2, "mean_absolute_difference_in_changes_between_members_as_percent_of_their_mean_size": 20.2}, "B2GP-PLYP-D3(BJ) against ωB97M-V": {"on_each_member's_sign": {"agree": 3, "disagree": 0}, "on_each_pair's_order": {"agree": 3, "disagree": 0}, "mean_difference": -0.0633, "mean_absolute_difference_as_percent_of_the_mean_size": 0.6, "mean_absolute_difference_in_changes_between_members_as_percent_of_their_mean_size": 6.4}, "CCSD(T) against ωB97M-V": {"on_each_member's_sign": {"agree": 3, "disagree": 0}, "on_each_pair's_order": {"agree": 3, "disagree": 0}, "mean_difference": 0.07, "mean_absolute_difference_as_percent_of_the_mean_size": 0.7, "mean_absolute_difference_in_changes_between_members_as_percent_of_their_mean_size": 7.5}}}, {"quantity": "the threshold at 0 K of dissociative attachment, with the electron on what remains, in eV", "methods_and_checks": ["A threshold is the least energy that an electron has to bring for the parts at rest, with no barrier or resonance calculated, and a negative one means that the step gives out energy. Single points in PySCF, in a triple-zeta basis with diffuse functions (quadruple zeta for CCSD(T)), on ωB97X-D3(BJ) structures, with a shared spin–orbit shift and, unless the value is vertical, zero-point energy. A member may never have been made. Each ion has the lowest form that any start reached. Other isomers weren't searched for, and may lie lower. Thresholds of attachment aren't checked against measurements."], "members": [{"member": "e⁻ + SiH2 → SiH⁻ + H", "ωB97M-V": 2.15, "PBE0-D3(BJ)": 1.74, "r²SCAN-D4": 1.65, "B2GP-PLYP-D3(BJ)": 2.0, "CCSD(T)": 2.0}, {"member": "e⁻ + SiH2(NMe2) → SiH(NMe2)⁻ + H", "ωB97M-V": 2.05, "PBE0-D3(BJ)": 2.03, "r²SCAN-D4": 2.08, "B2GP-PLYP-D3(BJ)": 2.12, "CCSD(T)": 2.04}, {"member": "e⁻ + SiH2(NMe2)2 → SiH(NMe2)2⁻ + H", "ωB97M-V": 2.83, "PBE0-D3(BJ)": 2.78, "r²SCAN-D4": 2.82, "B2GP-PLYP-D3(BJ)": 2.91, "CCSD(T)": 2.86}], "agreement": {"margin": 0.05, "all methods": {"on_each_member's_sign": {"agree": 3, "disagree": 0}, "on_each_pair's_order": {"agree": 2, "disagree": 1}}, "PBE0-D3(BJ) against ωB97M-V": {"on_each_member's_sign": {"agree": 3, "disagree": 0}, "on_each_pair's_order": {"agree": 2, "disagree": 1}, "mean_difference": -0.16, "mean_absolute_difference_as_percent_of_the_mean_size": 6.8, "mean_absolute_difference_in_changes_between_members_as_percent_of_their_mean_size": 50.0}, "r²SCAN-D4 against ωB97M-V": {"on_each_member's_sign": {"agree": 3, "disagree": 0}, "on_each_pair's_order": {"agree": 2, "disagree": 1}, "mean_difference": -0.16, "mean_absolute_difference_as_percent_of_the_mean_size": 7.7, "mean_absolute_difference_in_changes_between_members_as_percent_of_their_mean_size": 67.9}, "B2GP-PLYP-D3(BJ) against ωB97M-V": {"on_each_member's_sign": {"agree": 3, "disagree": 0}, "on_each_pair's_order": {"agree": 2, "disagree": 1}, "mean_difference": 0.0, "mean_absolute_difference_as_percent_of_the_mean_size": 4.3, "mean_absolute_difference_in_changes_between_members_as_percent_of_their_mean_size": 29.5}, "CCSD(T) against ωB97M-V": {"on_each_member's_sign": {"agree": 3, "disagree": 0}, "on_each_pair's_order": {"agree": 2, "disagree": 0, "too_close_to_tell": 1}, "mean_difference": -0.0433, "mean_absolute_difference_as_percent_of_the_mean_size": 2.7, "mean_absolute_difference_in_changes_between_members_as_percent_of_their_mean_size": 23.1}}}]}